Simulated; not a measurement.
{"formula": "BiMn2O5", "space_group": "Pbam", "property": "the elastic constants, and the bulk, shear and Young's moduli", "method": {"name": "small strains, starting from the crystal as relaxed in rev-vdW-DF2", "program": "VASP 6.6.1", "run_in": "rev-vdW-DF2", "as_run": ["VASP strained the relaxed crystal, in rev-vdW-DF2."], "by_quantity": ["bulk modulus: rev-vdW-DF2, Hill's mean"], "in_general": "The cell is strained slightly along each independent direction, its atoms are relaxed, and the elastic constants are read from the stresses, in the ground state's own method and magnetic order. The moduli are Hill's means for a dense polycrystal at 0 K. They say how a perfect crystal gives at first, and nothing of when it yields or breaks. Our DFT code, VASP or ABINIT gives the forces and stresses, and our own scripts fit the constants to them. Outside our DFT code they also relax the atoms, and they correct VASP's stress for its cutoff."}, "notes": ["VASP strained the relaxed crystal, in rev-vdW-DF2."], "structure": {"cell": {"a": 7.491, "b": 8.595, "c": 5.732}, "sites": [["Bi", "4g", 0.1515, 0.3308, 0], ["Mn", "4e", 0, 0, 0.2604], ["Mn", "4h", 0.098, 0.6473, 0.5], ["O", "4f", 0, 0.5, 0.285], ["O", "4g", 0.1558, 0.0532, 0], ["O", "4h", 0.1494, 0.0705, 0.5], ["O", "8i", 0.1078, 0.7973, 0.2549]], "relaxed_in": "rev-vdW-DF2", "starting_structure": "a measured one from the Crystallography Open Database"}, "values": {"bulk_modulus_in_GPa": 149, "shear_modulus_in_GPa": 72, "Young's_modulus_in_GPa": 186}, "notes_on_the_results": {"notes": ["Elastic constants in GPa (atoms relaxed under strains of about 1%, x along a and y in the plane of a and b): C₁₁ = 173, C₁₂ = 107, C₁₃ = 95.7, C₂₂ = 304, C₂₃ = 118, C₃₃ = 275, C₄₄ = 80.3, C₅₅ = 74.8, C₆₆ = 68.6.", "A polycrystal, by Hill's mean: bulk modulus 149 GPa, shear modulus 72.2 GPa, Young's modulus 186 GPa, Poisson's ratio 0.29."]}, "run_times": {"this_calculation": ["The learned potential PET-OMat, finite-difference Hessian to precondition DFT's relaxation, 7 runs (64 atoms): 26 to 36 s each on 4 vCPUs (AMD EPYC), summing to 3.9 min.", "VASP, rev-vdW-DF2 relaxation in a fixed cell for the elastic constants, 7 runs (64 atoms, 105 k-points, spin-polarised): from 1.7 h (3 steps) to 7.9 h (4 steps) on 32 vCPUs, summing to 41 h.", "Together these used 1296 vCPU-hours."]}}